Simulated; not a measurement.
{"formula": "Hf4CNS2", "space_group": "P-3m1", "property": "Bader charges", "method": {"name": "r²SCAN, with Bader's analysis of the density", "program": "our DFT code", "known_error": "In our tests on over 100 crystals, our DFT code's and VASP's mean charges of an element differed by 0.01 e in the median, and by about 0.3 e at most, in perchlorates, where our DFT code's match a calculation with all the electrons."}, "notes": ["A Bader charge is not an oxidation state: in a salt it's usually smaller, and in an alloy it also counts how the atoms share the space.", "Our own script averages the atoms' charges, and gives any maximum of the density on a bond between two like atoms of a non-metal or metalloid to those atoms.", "Electrons between the atoms, as in an electride, count as an atom's unless the density has a maximum there.", "The values leave out spin–orbit coupling."], "values": {"mean_charges_e": {"Hf": 1.8, "C": -2.28, "N": -2.03, "S": -1.45}, "mean_basin_volumes_Å3": {"Hf": 12.4, "C": 14.2, "N": 12.3, "S": 20.4}}, "structure": {"cell": {"a": 3.366, "c": 11.908}, "sites": [["Hf", "2d", "1/3", "2/3", 0.1004], ["Hf", "2d", "1/3", "2/3", 0.4032], ["C", "1a", 0, 0, 0], ["N", "1b", 0, 0, 0.5], ["S", "2d", "1/3", "2/3", 0.7457]], "relaxed_in": "r²SCAN", "starting_structure": "a calculated one from the Open Quantum Materials Database"}, "ground_state": {"method": "r²SCAN", "program": "our DFT code", "energy_above_hull_meV_per_atom": 79, "magnetic_order": "none"}, "run_times": {"this_property": ["Our DFT code, r²SCAN single point with Bader charges (8 atoms, 972 k-points): 38 s on 4 vCPUs (Intel Xeon)."]}}